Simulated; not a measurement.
{"film": "amorphous InGaZnO₄ (cooled at 3 K/ps)", "defect": "none", "method": "Plane-wave PAW DFT in VASP 6.6.1, with the potentials In_d, Ga_d_GW, Zn, O and H, at 450 eV, in a periodic amorphous cell of about 72 metal atoms, made self-consistent at the one k-point (¼, ¼, ¼). Each run begins with a rough one in PBEsol, which in a charged cell gives a BRMIX warning, as it starts from neutral atoms. Every run is a single point at a structure that r²SCAN relaxed in our DFT code, in a cell that a learned potential had quenched. r²SCAN and LAK are meta-GGAs, and HSE06 is a screened hybrid. A shift is a core electron's binding energy, as XPS sees it, less its element's mean in the perfect cell. An initial-state shift has no hole, and is that of the depth of r²SCAN's 1s level, for the metals too. A shift with the hole comes from the cost in total energy of taking an electron from one atom's O 1s, In 3d, Ga 2p or Zn 2p shell and out of the cell, while the valence electrons relax, without spin, and the atoms and the other core electrons are held. That cost less the 1s level's depth is set against its mean over eight O, or two atoms of that metal, drawn at random from the perfect cell, and the difference is added to the initial-state shift. So a cell's drawn atoms of one element have the same mean shift in every method, and the methods' agreement on the metals is partly by construction. The crystals were relaxed in r²SCAN in VASP, and then run likewise. In, Ga and Zn count as bonded to O within 2.65, 2.35 and 2.5 Å, and to H within 2.45, 2.2 and 2.25, and H to O within 1.3.", "film's_making": "The film is modelled by 8 cubic, periodic and stoichiometric cells of 168 atoms, with no surface and no hydrogen of their own. A learned potential cooled each from a melt, at 3 K/ps from 1,900 to 700 K, at no pressure. r²SCAN relaxed the cells to zero pressure, though a cube keeps a shear stress of about 1 GPa, and aged them: it put a vacancy (neutral, and +2) or a proton at each O, or a hydride beside each metal atom, relaxed, undid that and relaxed again, and kept any form that was over 0.04 eV lower with no O–O or metal–metal bond. A wider search can still find lower ones. A sputtered or ALD film isn't made so, and its structure may differ.", "known_errors": "An initial-state shift can have the wrong sign beside a defect: in our first 450 or so defects, r²SCAN's hole added 0.4 to 1.0 eV at a hydroxyl, and took 0.3 to 1.0 eV from a metal with trapped electrons, 0.2 ± 0.1 from a hydride's metal and 0.1 ± 0.2 from an O beside a vacancy. Beside a charged defect that was alone, with no free carriers, the shifts would be roughly 0.2 eV higher for each positive charge and lower for each negative one, which can be 100% of them, and that isn't added. The few drawn atoms leave the zero of the shifts with a hole unsure by about 0.04 eV, or 8% of a shift of 0.5 eV. In five defects' cells, a cutoff of 600 eV or four k-points moved r²SCAN's shifts by at most 0.01 eV, or 2% of their mean size. Between gases, such shifts were within about 5% of those of PySCF with all electrons, though each metal had only two or three gases. No larger cell was tried, and no second code has repeated a film.", "lab_check": "Against hydroxyls' measured O 1s shifts in eight crystalline hydroxides and oxyhydroxides, r²SCAN's were 14% (0.16 eV) off on average, mostly too small, which passes our bar of 25%. LAK's and HSE06's were 12% off. In amorphous InGaZnO₄, ZnGa₂O₄ and ZnAl₂O₄, seven separations of O 1s from a metal's line, less the same in that metal's own oxide, were 92% (0.23 eV) off in r²SCAN, which misses that bar, though the sources themselves scatter by 0.1 to 0.3 eV. The shifts of metal–metal bonds in GaSe and InSe had the right sign and were 33% too small, but are too few for a test. No shift at a vacancy or a hydride was checked.", "series": "XPS shifts: perfect cells of amorphous InGaZnO₄ (cooled at 3 K/ps)", "cell": {"name": "cell 3", "atoms": "In24 Ga24 Zn24 O96", "side_Å": 12.85, "film's_density_g/cm³": 5.88}, "atoms": [{"line": "In 3d of atom 0", "neighbours": "O at 1.98, 2.05, 2.06, 2.25 and 2.32 Å; nearest metal Zn at 2.91 Å", "initial-state_shift_in_r²SCAN_eV": -0.35, "shift_with_the_hole_eV": {"r²SCAN": -0.32, "LAK": -0.35, "HSE06": -0.32}}, {"line": "In 3d of atom 10", "neighbours": "O at 2.05, 2.09, 2.16, 2.30, 2.36 and 2.42 Å; nearest metal Zn at 3.00 Å", "initial-state_shift_in_r²SCAN_eV": -0.03, "shift_with_the_hole_eV": {"r²SCAN": -0.06, "LAK": -0.04, "HSE06": -0.06}}, {"line": "Ga 2p of atom 31", "neighbours": "O at 1.79, 1.81, 1.84 and 1.90 Å; nearest metal Ga at 2.94 Å", "initial-state_shift_in_r²SCAN_eV": -0.28, "shift_with_the_hole_eV": {"r²SCAN": -0.26, "LAK": -0.27, "HSE06": -0.26}}, {"line": "Ga 2p of atom 37", "neighbours": "O at 1.84, 1.84, 1.86 and 1.87 Å; nearest metal Zn at 3.17 Å", "initial-state_shift_in_r²SCAN_eV": -0.26, "shift_with_the_hole_eV": {"r²SCAN": -0.28, "LAK": -0.27, "HSE06": -0.28}}, {"line": "Zn 2p of atom 52", "neighbours": "O at 2.02, 2.05, 2.06, 2.07 and 2.10 Å; nearest metal Zn at 2.78 Å", "initial-state_shift_in_r²SCAN_eV": -0.27, "shift_with_the_hole_eV": {"r²SCAN": -0.18, "LAK": -0.18, "HSE06": -0.19}}, {"line": "Zn 2p of atom 66", "neighbours": "O at 1.88, 1.89, 2.01 and 2.36 Å; nearest metal In at 3.13 Å", "initial-state_shift_in_r²SCAN_eV": 0.24, "shift_with_the_hole_eV": {"r²SCAN": 0.16, "LAK": 0.16, "HSE06": 0.16}}, {"line": "O 1s of atom 79", "neighbours_(and_how_many_O_each_metal_has)": "Ga at 1.87 Å (4 O), In at 2.17 Å (5 O), In at 2.20 Å (5 O), Zn at 2.36 Å (4 O)", "initial-state_shift_in_r²SCAN_eV": -0.03, "shift_with_the_hole_eV": {"r²SCAN": -0.15, "LAK": -0.15, "HSE06": -0.15}}, {"line": "O 1s of atom 83", "neighbours_(and_how_many_O_each_metal_has)": "Zn at 1.87 Å (4 O), Ga at 1.90 Å (5 O), In at 2.12 Å (6 O)", "initial-state_shift_in_r²SCAN_eV": -0.52, "shift_with_the_hole_eV": {"r²SCAN": -0.63, "LAK": -0.63, "HSE06": -0.65}}, {"line": "O 1s of atom 91", "neighbours_(and_how_many_O_each_metal_has)": "Ga at 1.86 Å (4 O), Ga at 1.88 Å (4 O), Ga at 1.88 Å (4 O)", "initial-state_shift_in_r²SCAN_eV": 0.71, "shift_with_the_hole_eV": {"r²SCAN": 0.97, "LAK": 0.99, "HSE06": 0.99}}, {"line": "O 1s of atom 92", "neighbours_(and_how_many_O_each_metal_has)": "In at 2.09 Å (4 O), In at 2.16 Å (6 O), In at 2.17 Å (6 O), In at 2.39 Å (6 O)", "initial-state_shift_in_r²SCAN_eV": -0.18, "shift_with_the_hole_eV": {"r²SCAN": -0.43, "LAK": -0.43, "HSE06": -0.42}}, {"line": "O 1s of atom 96", "neighbours_(and_how_many_O_each_metal_has)": "Ga at 1.83 Å (4 O), Ga at 1.85 Å (4 O), Zn at 1.97 Å (4 O)", "initial-state_shift_in_r²SCAN_eV": 0.4, "shift_with_the_hole_eV": {"r²SCAN": 0.59, "LAK": 0.61, "HSE06": 0.6}}, {"line": "O 1s of atom 103", "neighbours_(and_how_many_O_each_metal_has)": "Ga at 1.84 Å (4 O), Zn at 1.99 Å (4 O), Zn at 2.05 Å (4 O), Zn at 2.10 Å (4 O)", "initial-state_shift_in_r²SCAN_eV": 0.35, "shift_with_the_hole_eV": {"r²SCAN": 0.35, "LAK": 0.32, "HSE06": 0.34}}, {"line": "O 1s of atom 116", "neighbours_(and_how_many_O_each_metal_has)": "Ga at 1.84 Å (4 O), Ga at 1.86 Å (4 O), In at 2.18 Å (5 O)", "initial-state_shift_in_r²SCAN_eV": 0.31, "shift_with_the_hole_eV": {"r²SCAN": 0.42, "LAK": 0.44, "HSE06": 0.44}}, {"line": "O 1s of atom 158", "neighbours_(and_how_many_O_each_metal_has)": "Zn at 1.88 Å (4 O), Ga at 1.93 Å (5 O), Zn at 1.93 Å (4 O)", "initial-state_shift_in_r²SCAN_eV": -0.35, "shift_with_the_hole_eV": {"r²SCAN": -0.42, "LAK": -0.45, "HSE06": -0.46}}], "initial-state_shifts_of_all_its_atoms_in_r²SCAN_eV": {"In": {"atoms": 24, "standard_deviation": 0.28, "least": -0.48, "most": 0.55, "mean_by_neighbours,_where_three_or_more_have_them": {"the 9 with 5 O": 0.08, "the 14 with 6 O": -0.07}}, "Ga": {"atoms": 24, "standard_deviation": 0.28, "least": -0.6, "most": 0.64, "mean_by_neighbours,_where_three_or_more_have_them": {"the 15 with 4 O": 0.01, "the 9 with 5 O": -0.01}}, "Zn": {"atoms": 24, "standard_deviation": 0.25, "least": -0.49, "most": 0.41, "mean_by_neighbours,_where_three_or_more_have_them": {"the 18 with 4 O": 0.06, "the 6 with 5 O": -0.18}}, "O": {"atoms": 96, "standard_deviation": 0.36, "least": -0.91, "most": 1.07, "mean_by_neighbours,_where_three_or_more_have_them": {"the 6 with Ga2Zn": 0.04, "the 3 with Ga2Zn2": 0.02, "the 5 with In2Ga": -0.18, "the 3 with In2Ga2": 0.16, "the 9 with In2GaZn": 0.16, "the 5 with In2Zn": -0.3, "the 6 with In2Zn2": -0.17, "the 4 with In3Ga": 0.21, "the 3 with In3Zn": -0.17, "the 8 with InGa2": 0.06, "the 5 with InGa2Zn": 0.22, "the 16 with InGaZn": -0.18, "the 13 with InGaZn2": 0.13, "the 3 with InZn3": -0.28}}}, "mean_binding_energy_of_O_1s_less_a_metal_line's,_less_the_same_in_its_crystalline_oxide_eV": {"In 3d, against In₂O₃": {"r²SCAN": 0.18, "LAK": 0.19, "HSE06": 0.17}, "Ga 2p, against β-Ga₂O₃": {"r²SCAN": -0.24, "LAK": -0.2, "HSE06": -0.24}, "Zn 2p, against ZnO": {"r²SCAN": -0.29, "LAK": -0.28, "HSE06": -0.24}}, "mean_seconds_for_one_hole_on_16_vCPUs,_with_the_last_two_starting_from_r²SCAN's_orbitals": {"the start in PBEsol": 254, "r²SCAN": 470, "LAK": 504, "HSE06": 2601}, "run_times": ["r²SCAN ground state, with core levels and field gradients, in VASP (168 atoms): 847 s on 16 vCPUs (AMD EPYC).", "single points with a core hole in r²SCAN, then LAK, then HSE06, in VASP, 14 runs (168 atoms): 2,205 to 4,731 s each on 16 vCPUs (AMD EPYC, Intel Xeon).", "LAK ground state, with core levels and field gradients, in VASP (168 atoms): 971 s on 16 vCPUs (AMD EPYC).", "HSE06 ground state, with core levels and field gradients, in VASP (168 atoms): 2,916 s on 16 vCPUs (AMD EPYC)."]}